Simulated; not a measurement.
{"formula": "BeS", "space_group": "F-43m", "property": "point defect", "of": {"defect": "N on S's site"}, "method": {"name": "HSE06 supercell at one k-point, with the atoms held where r²SCAN left them after a search in PBEsol, and corrected for its size", "program": "VASP 6.6.1, with our DFT code for the band gap and the permittivities, and pydefect 0.10.1 for the correction", "known_error": "Only two deep acceptors' levels were checked, which were 0.06 and 0.13 eV deeper than measured; it binds localised holes less deeply than our study in r²SCAN, by up to 2 eV in the widest gaps."}, "notes": ["Charges from +1 to −1 were calculated, in a supercell of 54 atoms whose images lie 10.3 Å apart. There, at one mean-value k-point, away from Γ, VASP relaxed eight defect structures with PBEsol, and then, with r²SCAN, the best at each charge that the defect held. A relaxation stops, often at its first step in the second functional, once it is predicted to gain under 4 meV more in the first or 8 meV in the second, and that gain is counted. One that runs out of steps may have up to 50 meV left. The size correction (after Kumagai and Oba) uses a static permittivity of 7.1.", "Only the nearest neighbours are listed, so longer bonds may be left out.", "The remaining notes are on the crystal's structure and ground state.", "The gap in r²SCAN is typically 20 to 30% too narrow, by our tests."], "caution": "Some of these results are doubtful; see the notes after them.", "values": {"host_band_gap_eV": 4.09, "stable_charges": null, "transition_levels": [{"charges": "+1/0", "above_valence_band_eV": null, "below_conduction_band_eV": null}, {"charges": "0/-1", "above_valence_band_eV": null, "below_conduction_band_eV": null}]}, "structure": {"cell": {"a": 4.869}, "sites": [["Be", "4a", 0, 0, 0], ["S", "4c", 0.25, 0.25, 0.25]], "relaxed_in": "r²SCAN", "starting_structure": "a measured one from the Crystallography Open Database"}, "ground_state": {"method": "r²SCAN", "program": "our DFT code", "energy_above_hull_meV_per_atom": 0, "magnetic_order": "none"}, "notes_on_the_results": {"notes": ["VASP then ran HSE06 on three of the defect's structures and on the perfect cell, with the atoms held. Those are the states that were stable in r²SCAN or might become so, and the hybrid hasn't tested any other charge. The valence-band top is the perfect cell's highest level, moved by r²SCAN's step from its k-point to the true top, and the gap of 4.1 eV is HSE06's by our DFT code.", "As the Fermi level rises through the gap, the defect's charge seems to go from +1 to 0, then −1. (+1/0) isn't settled: at a charge of 0, the study in r²SCAN, with self-interaction taken out, traps its hole, and the hybrid binds it less than that study does, and by under 0.6 eV if at all, on a structure from that study. The charge of +1 may not be stable at all, since the state at a charge of 0 may lie lower. (0/−1) isn't settled: at a charge of 0, the study in r²SCAN, with self-interaction taken out, traps its hole, and the hybrid binds it less than that study does, and by under 0.6 eV if at all, on a structure from that study. Whatever that state's energy, the charges +1 and −1 cross 0.19 eV above the valence-band top and 3.90 eV below the conduction-band bottom, so the acceptor level is at least that deep.", "Counting from the valence-band top, the study from r²SCAN's energies, in the same gap, has (0/−1) at 0.61 eV. That study's energy at a charge of 0 isn't plain r²SCAN's, whose self-interaction tends to spread a carrier. The trapped hole's energy is taken from its orbital, as calculated in the same structure without that carrier.", "At a charge of −1, it has 4 Be at 1.70 Å, where S had 4 Be at 2.11 Å. At a charge of +1, it has 3 Be at 1.72 to 1.78 Å and 1 S at 1.83 Å, where S had 4 Be at 2.11 Å, and lies 0.9 Å off the site, and one S atom has moved 0.8 Å towards the defect's site.", "With self-interaction taken out, the study in r²SCAN traps a hole 0.61 eV from the valence-band top, at a charge of 0. Methods can differ by half an eV or more on such a carrier, even on one structure.", "These further numbers aren't settled. A state at a charge of 0 isn't counted, since a carrier is bound less than in r²SCAN with its self-interaction taken out. If it is counted, then by HSE06's own states, at +1, 0 and −1, (+1/0) lies 0.14 eV above the valence-band top, and (0/−1) lies 0.23 eV above the valence-band top. The energy of so spread a hole depends on the cell. At its one k-point, the perfect crystal's highest filled level lies 0.14 eV below the valence-band top, and the hole gains up to 0.17 eV by exchange with itself.", "No starting structure put a second hole into the first one's distortion, so a state with two may lie lower than any here, which would deepen its level or add one.", "HSE06 often makes so wide a gap too narrow, by a few tenths of an eV or, in the widest, by over 2 eV, so levels may lie further from one edge or both than is given, and one just inside the true gap may be missed."]}, "run_times": {"this_property": ["Our DFT code, r²SCAN single point (2 atoms, 7×7×7 k-mesh): 1 s on 4 vCPUs (Intel Xeon).", "Our DFT code, HSE06 single point with band energies (2 atoms, 6×6×6 k-mesh, bands at 2 k-points): 3 s on 16 vCPUs (AMD EPYC).", "Our DFT code, r²SCAN single point with band energies (2 atoms, 9×9×9 k-mesh, bands at 4 k-points): 2 s on 4 vCPUs (AMD EPYC).", "Our DFT code, r²SCAN DFPT Γ-point phonons, permittivity and Born charges with their ground state (2 atoms, 7×7×7 k-mesh, 8×8×8 k-mesh for the field's response in a reduced basis): 19 s on 4 vCPUs (AMD EPYC).", "pydefect, finite-size charge corrections, 12 runs: 2 to 3 s each on 4 vCPUs (AMD EPYC), summing to 31 s.", "Its runs, timed or not, include those on the perfect crystal, and the semilocal search for the defect's structures."]}}